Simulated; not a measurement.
{"what": "the Si 2p XPS line, atom by atom", "series": ["the Si 2p line in this stack, by the atom's bonds and depth, with typical atoms of the commonest and the most unlike bondings", "the core lines of amorphous SiO₂ between electrodes, by the electrode"], "stack": "amorphous SiO₂ between TaN(001) electrodes with 4.0 more O per nm²", "model": "The clean cell has 281 atoms and an area of 126 Å², with sides of 11.2 and 11.2 Å. It repeats the electrode and the oxide with no vacuum, so it's a shorted capacitor with two interfaces, whose outer planes of metal are 19.9 Å apart. The electrode is 5 atomic planes of stoichiometric rock-salt TaN(001). It has r²SCAN's lattice. The oxide has 5 O atoms beyond its formula for each interface. The learned potential PET-MAD melted the oxide and cooled it over 19 ps to its bulk's density, with springs that kept the electrode whole, the silica fully bonded and the layers from mixing. r²SCAN took the lowest of 3 such stacks, tried 28 local disturbances on it (none of the last round lowered it by over 0.06 eV), and relaxed its atoms and period. It is one model, and a real interface has many structures. A barrier comes from a straight line through the oxide's inner potentials, extended towards the metal, though in a glass they can bend. ", "method": "XPS binding energies by ΔSCF in VASP 6.6.1, with plane waves to 420 eV and PAW potentials, in the meta-GGA r²SCAN, the meta-GGA LAK and the GGA PBEsol, each self-consistent. A binding energy is the total energy with one core electron taken from one atom, less the ground state's, with the atoms held. The valence electrons relax about the hole. The hole is spherical and has no spin, and the other core electrons are frozen, so there are no multiplets, spin–orbit splittings, satellites or widths. The structures were relaxed beforehand in our DFT code's r²SCAN. The runs have the one k-point (¼, ¼, 0), 0.2 eV of Gaussian smearing and no spin. The electron goes to the Fermi level, so the cell stays neutral. The hole's periodic images are removed by this study's own model of a Gaussian charge between grounded plates, with the oxide's calculated optical permittivity. The metal's electrons screen the hole, partly on its own atom, whose gain is counted in the bands within about 1 eV of the Fermi level. Holes are made only in the metal and within about 5.5 Å of it, since in so small a cell a further one and its images can pull the oxide's conduction band down to the Fermi level. The PAW files are N, O, Si_GW and Ta_sv_GW. Where mixing didn't settle, a run went on by direct minimisation, and any error from FEXCP is that first try's.", "known_errors": "Against measurements, this study's HSE06 values (r²SCAN's at metals) were off on average by 0.32 eV (28.4%) in 55 shifts of atoms at interfaces or defects (with the right sign in 50 of the 51 of 0.3 eV or more), 0.33 eV (12.1%) in 16 shifts between layers (with the right sign in 16 of the 16 of 0.3 eV or more) and 0.42 eV (42% of a typical shift of 1 eV) in 38 lines counted from another element's or from a metal's Fermi level. Our marks are 25% with nine right signs in ten for each of the first two groups, and 0.5 eV for the third. By those, the first misses. Without GeO₂'s values, whose miss led us to change Ge's PAW file, the first group was 0.29 eV (26.6%) off, and the first misses. 49 more measured values have no calculated one. A measured peak's assignment to a bonding is itself often inferred, and some were measured on another shell, as Ga's and Ge's 3d. Of the shifts in the first two groups, Si's 36 were 0.20 eV (10.8%) off. As a test of the frozen core, HSE06's shifts between gas molecules were set against all-electron ΔSCF in PySCF: Si 2p was, on average over 5 shifts, 0.26 eV (12%) too large. The oxide's binding energies include this model's interface dipole, and are probably too high: against 18 measurements, such stacks' barriers for electrons in our DFT code's HSE06 were 0.8 eV off on average (25%) with oxidised interfaces and 1.3 eV (42%) with stoichiometric ones, mostly too low. In r²SCAN, in two stacks on Ru, a 4 × 4 mesh of k-points lowered the metal's line by 0.12 to 0.13 eV, which can be most of a metal atom's shift, and six of the oxide's by up to 0.06 eV (6% of a shift of 1 eV). In four stacks, twice the area moved eight of the oxide's lines by −0.07 to +0.12 eV. It raised most those whose hole draws part of an electron into the oxide, as happens where the barrier is low. ", "conventions": "A shift is positive where the binding energy is higher, and counts from a layer's mean line in the clean stack: Si 2p from that of the amorphous SiO₂. A mean line is that of the layer's regular inner atoms, with their mean initial state and the mean screening of up to three of them. In the oxide they are those 3 to 5.5 Å from the metal, which screens them more than it would a thick film, and so unevenly that this zero is uncertain by a few tenths of an eV. A shift's initial-state part is that of the core's Kohn–Sham level in the ground state, and its final-state part is the rest, which comes from how the hole is screened. Each binding energy is calculated as a difference from the same line in a gas, and put on an absolute scale by the measured Si 2p at 107.3 eV in SiH₄ (as given in Ozaki, arXiv:1607.05544, 2016). A shift uses no measured value. Bader charges are our DFT code's, in r²SCAN, without the hole. Atoms keep their numbers in the clean stack. A depth counts from the plane that divides two layers, which an interface's own atoms can lie on either side of.", "mean_lines": [{"line": "Si 2p", "layer": "amorphous SiO₂", "inner_atoms": 20, "of_which_a_hole_counts_in_the_mean": 3, "shift_eV": "the zero", "standard_deviation_of_their_initial_state_shifts_in_PBEsol_eV": 0.21, "part of the line that is screening by the other layers, in the continuum model, eV": -0.44}], "atoms_with_a_hole": [{"atom": "Si188", "place": "5.4 Å into the amorphous SiO₂ from the electrode's outer plane at interface 1", "bonds_angstrom": {"O259": 1.589, "O154": 1.629, "O178": 1.671, "O201": 1.673}, "bader_charge": 3.32, "Si 2p shift, eV": {"r²SCAN": -0.2}, "parts_of_PBEsol's_shift_eV": {"initial_state": -0.25, "final_state": 0.01}, "Si 2p binding energy from the Fermi level, eV": {"PBEsol": 103.09}, "its_gain_of_electrons_with_the_hole_in_r²SCAN": 0.02}, {"atom": "Si200", "place": "5.5 Å into the amorphous SiO₂ from the electrode's outer plane at interface 2", "bonds_angstrom": {"O174": 1.612, "O239": 1.633, "O235": 1.636, "O163": 1.645}, "bader_charge": 3.36, "parts_of_PBEsol's_shift_eV": {"initial_state": 0.25, "final_state": -0.01}, "Si 2p binding energy from the Fermi level, eV": {"r²SCAN": 103.82, "LAK": 104.03, "PBEsol": 103.57}, "its_gain_of_electrons_with_the_hole_in_r²SCAN": 0.01}, {"atom": "Si185", "place": "5.4 Å into the amorphous SiO₂ from the electrode's outer plane at interface 2", "bonds_angstrom": {"O140": 1.603, "O170": 1.611, "O197": 1.627, "O211": 1.634}, "bader_charge": 3.35, "Si 2p shift, eV": {"r²SCAN": -0.04, "LAK": -0.06, "PBEsol": -0.05}, "parts_of_PBEsol's_shift_eV": {"initial_state": -0.05, "final_state": 0.0}, "Si 2p binding energy from the Fermi level, eV": {"r²SCAN": 103.49, "LAK": 103.71, "PBEsol": 103.28}, "its_gain_of_electrons_with_the_hole_in_r²SCAN": 0.0}], "agreement_of_the_functionals_on_those_shifts": {"margin": 0.1, "all methods": {"on_each_atom's_sign": {"agree": 2, "disagree": 0, "too_close_to_tell": 1}, "on_each_pair's_order": {"agree": 3, "disagree": 0}}, "LAK against r²SCAN": {"on_each_atom's_sign": {"agree": 2, "disagree": 0, "too_close_to_tell": 1}, "on_each_pair's_order": {"agree": 3, "disagree": 0}, "mean_difference": -0.03, "mean_absolute_difference_as_percent_of_the_mean_size": 17.0, "mean_absolute_difference_in_changes_between_atoms_as_percent_of_their_mean_size": 4.1}, "PBEsol against r²SCAN": {"on_each_atom's_sign": {"agree": 2, "disagree": 0, "too_close_to_tell": 1}, "on_each_pair's_order": {"agree": 3, "disagree": 0}, "mean_difference": -0.0333, "mean_absolute_difference_as_percent_of_the_mean_size": 18.9, "mean_absolute_difference_in_changes_between_atoms_as_percent_of_their_mean_size": 8.2}}, "PBEsol's initial-state shifts of all the Si atoms, with no hole": [{"layer": "amorphous SiO₂", "bonded_to": "four O", "atoms": 47, "mean_eV": -0.04, "range_eV": [-0.52, 0.51]}], "median minutes for one hole on 32 CPUs, with each functional starting from the last one's orbitals": {"PBEsol": 13.7, "r²SCAN": 6.8, "LAK": 7.8}, "run_times": ["single points of the ground state in VASP, in PBEsol, then r²SCAN, then LAK (281 atoms): 2,411 s on 32 vCPUs (AMD EPYC).", "single points with a core hole in VASP, in PBEsol, then r²SCAN, then LAK, 3 runs (281 atoms): 1,354 to 6,306 s each on 32 vCPUs (AMD EPYC, Intel Xeon)."]}